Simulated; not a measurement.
{"material": "I4₁/amd MoB(001) on Fm-3m HfN(100)", "family": "joints between two conductors", "design": {"substrate": "HfN", "film": "MoB", "fit": 1}, "method": "One abrupt interface between two stoichiometric slabs in vacuum, at 0 K, with the film strained to the substrate. Indices are on the axes of each space group's standard setting. Each crystal was relaxed beforehand in r²SCAN+rVV10 in VASP. The learned potential PET-MAD ranked its faces and endings, and with D3 chose the arrangement, and but for magnetic metals and some other magnets set the film's thinning and inner displacements and each slab's far face, which DFT holds as they are. r²SCAN+rVV10 in our DFT code (PAW, 480 eV, dipole correction) relaxed up to 6 Å on each side of the interface, and the same atoms of each slab alone, for up to three pairs of endings. The values are those of the pair with the highest work of separation less the cost of its two cuts, which is the potential's less what the bare slabs gain in DFT.", "check_against_measurements": {"summary": "The works were compared with published values for 30 pairs. The 6 pairs of solid elements, whose values rest on estimated surface energies, were 0.27 J/m² off (root mean square), but the 24 of a metal on a carbide, nitride or boride, mostly measured as liquid drops and then raised by 28% (the median by which the solid metals' calculated surface energies exceed their liquids' measured surface tensions), were 1.3 J/m² too high on average, and their differences hardly beat predicting none (1.15 against 1.26 J/m²). The work functions of 41 faces, nearly all of elements, were 0.31 eV off, and 0.11 eV too low on average. Works between other compounds, and the distance, are unchecked. About a fifth of the library was added after this comparison: most of its magnets, ordered alloys and semimetals, every crystal of over 24 atoms, and those with Pr, Nd or a noble gas.", "properties": {"work of separation": {"bar": "missed, with an error in a change of 1.18 J/m², against a bar of 0.45 and 1.44 for predicting no change", "least_change_taken_as_resolved": "1.45 J/m²"}, "contact potential": {"bar": "missed, with an error in a change of 0.41 eV, against a bar of 0.30 and 0.82 for predicting no change", "least_change_taken_as_resolved": "0.45 eV"}}}, "warnings": ["Nothing tests how far the two crystals would react in time, or whether this interface could be grown. Other faces, endings or oxygen contents can give very different values."], "substrate": {"formula": "HfN", "space_group": "Fm-3m", "lattice_lengths_A": [4.514, 4.514, 4.514], "face": "(100)", "cells_in_the_ending": 1, "outer_planes_before_relaxing": "HfN, HfN at 2.3 Å", "on_the_relaxed_bare_face": "each element's outermost atom lies at a depth of 0.0 Å for N and 0.2 Å for Hf", "bare_work_function_eV": 2.19}, "film": {"formula": "MoB", "space_group": "I4_1/amd", "lattice_lengths_A": [3.115, 3.115, 16.951], "face": "(001)", "cells_in_the_ending": 1, "outer_planes_before_relaxing": "B, Mo at 0.7 Å, Mo at 2.5 Å", "on_the_relaxed_bare_face": "each element's outermost atom lies at a depth of 0.0 Å for B and 0.4 Å for Mo", "note": "The lattice lengths are the unstrained crystal's, and the bare levels the strained film's.", "bare_work_function_eV": 4.66}, "fit": "1 cell of MoB(001) on 1 of HfN(100), with [100] along [011], in 10.2 Å² and 24 atoms; the film is strained by +2.5% and +2.5% in the plane and −1.6% along its normal", "values": {"work_of_separation_J_per_m2": 3.93, "shortest_distance_across_A": 2.27, "contact_potential_eV": 2.47}, "standard_errors": {}, "definitions": {"work_of_separation_J_per_m2": "The energy to part the interface into two relaxed slabs, with the film still strained.", "shortest_distance_across_A": "The shortest distance between an atom of the substrate and one of the film.", "contact_potential_eV": "The film's work function less the substrate's, on the bare faces that join."}, "search": ["the learned potential PET-MAD, with D3's dispersion, relaxed 32 placings, and has a work of separation of 3.88 J/m² for this one", "HfN ends, before relaxing and in one cell of its face, in HfN, HfN at 2.3 Å", "MoB ends, before relaxing and in one cell of its face, in B, Mo at 0.7 Å, Mo at 2.5 Å"], "other_endings": [], "bonding": "shortest distance across 2.27 Å (B–Hf, the film's atom first); contacts within 1.17 times their covalent radii and 0.7 Å of both atoms' shortest: B–Hf 9.8 per nm² at 2.27 Å, Mo–N 9.8 per nm² at 2.28 Å", "structure": {"cell_A": [[3.192, 0.0, 0.0], [0.0, 3.192, 0.0], [0.0, 0.0, 38.4]], "symbols": "Hf N Hf N Hf N Hf N Hf N Hf N B Mo Mo B B Mo Mo B B Mo Mo B", "substrate_atoms": 12, "positions_from_the_learned_potential_A": [[1.6, 1.6, 7.16], [0.01, 3.19, 6.96], [0.0, 3.19, 9.32], [1.6, 1.6, 9.3], [1.6, 1.6, 11.57], [0.0, 0.0, 11.57], [3.19, 0.0, 13.83], [1.6, 1.6, 13.81], [1.59, 1.6, 16.04], [0.0, 0.0, 16.13], [3.19, 0.0, 18.42], [1.6, 1.6, 18.32], [0.0, 0.01, 31.44], [1.6, 1.61, 31.12], [0.0, 0.01, 29.24], [1.6, 1.6, 28.64], [1.6, 0.01, 27.56], [0.0, 1.61, 26.88], [1.6, 0.01, 25.13], [0.0, 1.6, 24.44], [1.6, 1.6, 23.41], [0.0, 0.01, 22.75], [1.6, 1.6, 20.64], [3.19, 0.0, 20.66]], "relaxed_positions_A": [[1.6, 1.6, 7.16], [0.01, 3.19, 6.96], [0.0, 3.19, 9.32], [1.6, 1.6, 9.3], [1.6, 1.6, 11.57], [0.0, 0.0, 11.57], [3.19, 0.0, 13.84], [1.6, 1.6, 13.78], [1.6, 1.6, 16.01], [-0.0, 0.0, 16.12], [3.19, 0.0, 18.36], [1.6, 1.6, 18.33], [0.0, 0.01, 31.41], [1.59, 1.6, 31.09], [0.0, 0.0, 29.21], [1.59, 1.6, 28.61], [1.6, 0.0, 27.52], [0.0, 1.6, 26.85], [1.6, 0.0, 25.1], [0.0, 1.6, 24.4], [1.6, 1.6, 23.38], [-0.0, 0.0, 22.71], [1.6, 1.6, 20.61], [3.19, 0.0, 20.63]], "largest_force_eV_per_A": 0.047}, "run_times": ["structure search with the learned potential PET-MAD and D3 (24 atoms): 50 s on 16 vCPUs (AMD EPYC).", "r²SCAN+rVV10 relaxation of a slab in our DFT code, 3 runs (12 to 24 atoms): 31 to 108 s each on 16 vCPUs (AMD EPYC, Intel Xeon).", "r²SCAN+rVV10 single point of a slab in our DFT code, 3 runs (12 to 24 atoms): 13 to 53 s each on 16 vCPUs (AMD EPYC, Intel Xeon)."]}